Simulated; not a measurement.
{"formula": "AgZnPS4", "space_group": "I-4", "property": "phonon spectrum", "method": {"name": "harmonic phonons by finite displacements in r²SCAN", "program": "The DFT code for the forces and phonopy 4.13 for the dynamical matrices, with our own scripts for the force constants, their interpolation and the sums", "known_error": "In our tests of r²SCAN on insulators without moments, the highest optical frequency at Γ, without any longitudinal shift, was typically 1.3% from the measured one (91 crystals) and the entropy at 298 K 1.2% (62), with nine in ten within about 6 and 4%, but one soft polar mode was 30% too low. Those tests had phonopy's usual interpolation, and not this one, which hasn't been tested against measurement. It's least sure for the softest sound waves, which it can make too stiff or too soft, and so for the displacements, above all in layers, chains or molecules."}, "notes": ["The force constants are from frozen waves at 4 distinct wavevectors, on a superlattice that is at least 11 Å across.", "The LO–TO splitting is from Born charges and ε∞ found by perturbation theory with r²SCAN.", "The optical frequencies at Γ are without the shift of the longitudinal modes.", "The sums over the modes are given whether or not the crystal survives to each temperature, and leave out anharmonicity and thermal expansion.", "An instability between the calculated wavevectors could be missed, as could a weak one to a uniform strain.", "The Debye temperature is that of a Debye spectrum with the same mean frequency, and can lie far from the usual one, which rests on the sound waves.", "Wavevectors q are in the reciprocal axes of the conventional cell.", "The remaining notes are on the crystal's structure and ground state.", "r²SCAN puts Cu's and Ag's filled d levels too high, so such a compound's gap is typically 0.6 to 1.1 eV too narrow, and can close."], "values": {"has_imaginary_modes": false, "highest_frequency_cm-1": 562, "optical_frequencies_at_gamma_cm-1": [53, 53, 69, 123, 123, 167, 195, 211, 211, 252, 267, 330, 330, 336, 415, 485, 533, 533], "highest_longitudinal_frequency_at_gamma_cm-1": 562, "frequencies_at_zone_boundary_cm-1": {"q = (1/2, 0, 1/2)": [38, 49, 56, 69, 86, 102, 109, 125, 177, 192, 199, 218, 242, 272, 326, 329, 338, 414, 498, 545, 557], "q = (0, 0, 1)": [42, 42, 55, 86, 86, 114, 122, 122, 169, 203, 208, 208, 231, 280, 325, 331, 331, 411, 524, 548, 548], "q = (1/2, 1/2, 0)": [46, 53, 54, 74, 87, 103, 115, 115, 183, 195, 198, 206, 249, 274, 320, 330, 338, 415, 503, 548, 559]}, "dispersion_cm-1": {"(ζ, 0, 0)": {"ζ = 0": [0, 0, 0, 53, 58, 69, 123, 128, 167, 195, 211, 217, 251, 267, 330, 336, 340, 415, 485, 533, 562], "ζ = 1/4*": [31, 35, 48, 58, 68, 74, 116, 126, 173, 194, 207, 214, 249, 267, 328, 332, 340, 416, 489, 538, 560], "ζ = 1/2*": [46, 50, 54, 78, 84, 89, 110, 124, 175, 196, 199, 215, 244, 273, 324, 330, 337, 414, 499, 545, 557], "ζ = 3/4*": [46, 49, 54, 85, 90, 104, 112, 124, 172, 198, 207, 212, 237, 279, 322, 330, 334, 411, 515, 548, 551], "ζ = 1": [42, 42, 55, 86, 86, 114, 122, 122, 169, 203, 208, 208, 231, 280, 325, 331, 331, 411, 524, 548, 548]}, "(ζ, ζ, 0)": {"ζ = 0": [0, 0, 0, 53, 58, 69, 123, 128, 167, 195, 211, 217, 251, 267, 330, 336, 340, 415, 485, 533, 562], "ζ = 1/8*": [24, 28, 38, 57, 61, 71, 121, 124, 171, 194, 210, 215, 251, 267, 327, 337, 339, 415, 487, 536, 560], "ζ = 1/4*": [38, 45, 57, 65, 77, 82, 115, 119, 179, 193, 205, 210, 250, 269, 323, 336, 338, 416, 493, 543, 557], "ζ = 3/8*": [45, 51, 56, 73, 84, 101, 109, 117, 183, 195, 200, 206, 249, 272, 321, 333, 337, 415, 500, 548, 557], "ζ = 1/2": [46, 53, 54, 74, 87, 103, 115, 115, 183, 195, 198, 206, 249, 274, 320, 330, 338, 415, 503, 548, 559]}, "(0, 0, ζ)": {"ζ = 0": [0, 0, 0, 53, 53, 69, 123, 123, 189, 195, 211, 211, 252, 267, 330, 330, 338, 415, 523, 533, 533], "ζ = 1/4*": [23, 23, 36, 57, 57, 69, 122, 122, 185, 197, 211, 211, 249, 268, 330, 330, 337, 414, 523, 535, 535], "ζ = 1/2*": [36, 36, 57, 69, 69, 80, 122, 122, 178, 200, 211, 211, 242, 273, 330, 330, 332, 413, 523, 540, 540], "ζ = 3/4*": [41, 41, 57, 81, 81, 104, 122, 122, 172, 202, 209, 209, 235, 278, 327, 331, 331, 411, 524, 546, 546], "ζ = 1": [42, 42, 55, 86, 86, 114, 122, 122, 169, 203, 208, 208, 231, 280, 325, 331, 331, 411, 524, 548, 548]}}, "density_of_states": {"bin_width_cm-1": 40, "percent_of_modes": [2, 18, 14, 3, 10, 9, 9, 1, 14, 0, 5, 0, 5, 10, 0]}, "mean_frequency_cm-1": 235, "mean_frequency_by_element_cm-1": {"Ag": 73, "Zn": 140, "P": 400, "S": 259}, "debye_temperature_of_the_mean_frequency_K": 451, "widest_gap_cm-1": 71, "branch_groups": [{"branches": 8, "range_cm-1": [0, 128], "kinetic_energy_percent": {"S": 35, "Ag": 34, "Zn": 25}}, {"branches": 4, "range_cm-1": [167, 218], "kinetic_energy_percent": {"S": 71, "Zn": 14}}, {"branches": 1, "range_cm-1": [231, 252], "kinetic_energy_percent": {"S": 72, "P": 27}}, {"branches": 1, "range_cm-1": [267, 280], "kinetic_energy_percent": {"S": 83, "Zn": 15}}, {"branches": 3, "range_cm-1": [319, 340], "kinetic_energy_percent": {"S": 89}}, {"branches": 1, "range_cm-1": [411, 416], "kinetic_energy_percent": {"S": 99}}, {"branches": 1, "range_cm-1": [485, 524], "kinetic_energy_percent": {"P": 59, "S": 41}}, {"branches": 2, "range_cm-1": [533, 562], "kinetic_energy_percent": {"P": 64, "S": 36}}], "zero_point_energy_meV_per_atom": 43.8, "vibrational_free_energy_meV_per_atom": {"50 K": 43, "100 K": 39, "200 K": 21, "298 K": -6, "600 K": -129, "1000 K": -351}, "vibrational_entropy_J_per_K_mol_atoms": {"50 K": 4.5, "100 K": 11.2, "200 K": 22.3, "298 K": 30.5, "600 K": 46.7, "1000 K": 59.1}, "isochoric_heat_capacity_J_per_K_mol_atoms": {"50 K": 6.9, "100 K": 12.8, "200 K": 19.1, "298 K": 21.7, "600 K": 24.0, "1000 K": 24.6}, "isochoric_specific_heat_at_298_K_J_per_g_K": 0.458, "mean_on_site_force_constant_N_per_m": {"Ag": 50, "Zn": 102, "P": 351, "S": 161}, "rms_displacement_along_one_axis_at_298_K_Å": {"Ag": 0.155, "Zn": 0.118, "P": 0.096, "S": 0.118}, "rms_displacement_along_one_axis_at_0_K_Å": {"Ag": 0.053, "Zn": 0.05, "P": 0.047, "S": 0.055}, "rms_displacement_by_axis_at_298_K_Å": {"Ag": {"c": 0.153, "perpendicular to c": 0.156}, "Zn": {"c": 0.123, "perpendicular to c": 0.116}, "P": {"c": 0.094, "perpendicular to c": 0.096}, "S": {"c": 0.13, "perpendicular to c": 0.112}}}, "structure": {"cell": {"a": 5.797, "c": 9.269}, "sites": [["Ag", "2a", 0, 0, 0], ["Zn", "2b", 0, 0, 0.5], ["P", "2c", 0, 0.5, 0.25], ["S", "8g", 0.2026, 0.2693, 0.3611]], "relaxed_in": "r²SCAN", "starting_structure": "a calculated one from the Open Quantum Materials Database"}, "ground_state": {"method": "r²SCAN", "program": "dft", "energy_above_hull_meV_per_atom": 0, "magnetic_order": "none"}, "notes_on_the_results": {"notes": ["For the interpolation, each force constant, apart from the dipoles' part, which is summed by Ewald's method, is shared among its pair's periodic images, with weights that fall as the seventh power of their distance, and the shares are then adjusted to meet Born and Huang's conditions of rotational invariance and zero stress. That leaves the modes at the superlattice's own wavevectors as they were calculated.", "The zone's boundary is listed only where a wave doubles the cell. The softest mode there has 53% of its kinetic energy on Ag, 26% on S and 15% on Zn. Ag moves furthest.", "The dispersion's lines are in the reciprocal axes of the conventional cell, and run from Γ up to the wave that doubles the primitive cell. A point with * is interpolated, which is least sure for the lowest branches, and can make a real mode imaginary, or an imaginary one real. At ζ = 0 the longitudinal modes have their shift for that direction."]}, "run_times": {"this_property": ["r²SCAN single point, 51 runs: from 13 s (7 atoms, 128 k-points) to 32 s (14 atoms, 64 k-points) on 4 vCPUs (AMD EPYC), summing to 20 min.", "r²SCAN DFPT permittivity and Born charges with their ground state (7 atoms, 5×5×5 k-mesh, further k-points of its own for the field's response): 9 s on 16 vCPUs (AMD EPYC).", "phonopy, phonon spectrum and thermal properties from given force constants (7 atoms): 3 s on 4 vCPUs (AMD EPYC).", "phonopy, phonon spectrum and thermal properties from given force constants (7 atoms): 6 s on 1 vCPU (Intel Xeon).", "phonopy, phonon density of states from given force constants (7 atoms): 3 s on 1 vCPU (Intel Xeon).", "phonopy, phonon dispersion from given force constants (7 atoms): 1 s on 1 vCPU (Intel Xeon).", "Together these used 83 vCPU-minutes."]}}